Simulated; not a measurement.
{"formula": "BaMg6In4", "space_group": "P-6m2", "property": "electric field gradients and quadrupole couplings", "method": {"name": "r²SCAN", "program": "dft", "known_error": "In our tests on 74 crystals, 83 quadrupole couplings of various elements lay typically 10% from the measured ones, and within 25% four times in five, though small ones can be far off."}, "notes": ["The gradients are for atoms at rest. Vzz is the tensor's principal value of largest size. A coupling is the size of eQVzz/h, for the isotope's tabulated quadrupole moment Q (Stone, IAEA, INDC(NDS)-0833, 2021). A site's number counts its element's sites in the structure's order.", "Spin–orbit coupling is left out, which can move the gradients at and beside In. In our tests it moved some heavy elements' by next to nothing, and Bi's in Bi₂Se₃ by over half."], "caution": "Some of these results are doubtful; see the notes after them.", "values": {"sites": {"Ba": {"Vzz_1e21_V_per_m2": -2.22, "asymmetry": 0.0, "isotope": "137Ba", "quadrupole_coupling_size_MHz": 12.6, "highest_NQR_line_MHz": 6.32}, "Mg1": {"Vzz_1e21_V_per_m2": 0.27, "asymmetry": 0.23, "isotope": "25Mg", "quadrupole_coupling_size_MHz": 1.3, "highest_NQR_line_MHz": 0.385}, "Mg2": {"Vzz_1e21_V_per_m2": -0.29, "asymmetry": 0.42, "isotope": "25Mg", "quadrupole_coupling_size_MHz": 1.4, "highest_NQR_line_MHz": 0.406}, "In1": {"Vzz_1e21_V_per_m2": -2.31, "asymmetry": 0.0, "Vzz_axis": "along c", "isotope": "115In", "quadrupole_coupling_size_MHz": 43.1, "highest_NQR_line_MHz": 7.19}, "In2": {"Vzz_1e21_V_per_m2": 7.02, "asymmetry": 0.02, "Vzz_axis": "at right angles to c", "isotope": "115In", "quadrupole_coupling_size_MHz": 131, "highest_NQR_line_MHz": 21.8}}}, "structure": {"cell": {"a": 8.349, "c": 4.705}, "sites": [["Ba", "1a", 0, 0, 0], ["Mg", "3j", 0.5338, 0.4662, 0], ["Mg", "3k", 0.2079, 0.7921, 0.5], ["In", "1c", "1/3", "2/3", 0], ["In", "3k", 0.7975, 0.2025, 0.5]], "relaxed_in": "r²SCAN", "starting_structure": "a calculated one from the Alexandria database"}, "ground_state": {"method": "r²SCAN", "program": "dft", "energy_above_hull_meV_per_atom": 9, "magnetic_order": "none"}, "notes_on_the_results": {"notes": ["By Löwdin's projections, In1's p orbital along the axis of Vzz holds 1.37 electrons, and the two across it 1.31 each on average; In2's p orbital along the axis of Vzz holds 0.82 electrons, and the two across it 1.12 each on average. These counts move charge from anions to cations, so they compare only between sites with like neighbours, and to about 0.03 electron. In our tests such counts followed large changes of a gradient, but not always those of about 10%.", "At Ba, Mg1 and Mg2, a coarser mesh of k-points may change the gradient by up to a quarter, or by 0.04 × 10²¹ V/m² where it is small."]}, "run_times": {"this_property": ["r²SCAN single point with electric field gradients (11 atoms, 896 k-points): 16 s on 16 vCPUs (AMD EPYC).", "r²SCAN single point with electric field gradients (11 atoms, 396 k-points): 29 s on 4 vCPUs (AMD EPYC).", "r²SCAN single point (11 atoms, 396 k-points): 36 s on 4 vCPUs (AMD EPYC).", "Together these used 8.6 vCPU-minutes."]}}